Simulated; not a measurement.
{"formula": "ScSbSe3", "space_group": "P2_1/m", "property": "electronic permittivity and Born charges", "method": {"name": "HSE06 perturbation theory, with the ions held, on the structure from r²SCAN+rVV10", "program": "dft", "known_error": "In our tests of HSE06 on 19 crystals without moments, the electronic permittivity was typically 2% from the measured one, and at worst 35% too low."}, "notes": ["Those differ slightly, which adds to the error of any difference between the runs, and can by itself fail a check.", "The indices and the reflectance, at normal incidence, hold well below the gap and above the vibrations, and the polarisability is by Clausius and Mossotti's relation. A single permittivity is a mean over directions, and the single index and the reflectance follow from the mean electronic permittivity. The principal indices are listed lowest first, and the birefringence is their spread.", "Tensors have x along a and y in the plane of a and b, and a Born tensor is that of the atom at its site's listed position, with a row for each direction of the field. An element's sites are numbered in the structure's order.", "The structure's stability wasn't tested in HSE06.", "The values leave out spin–orbit coupling.", "The remaining notes are on the crystal's structure and ground state.", "Without spin–orbit coupling, a narrow gap in r²SCAN+rVV10 of a compound of Sb, Te, Hg or Tl can be too wide as well as too narrow."], "caution": "Some of these results are doubtful; see the notes after them.", "structure": {"cell": {"a": 7.007, "b": 3.888, "c": 9.657, "beta": 89.94}, "sites": [["Sc", "2e", 0.0688, 0.25, 0.326], ["Sb", "2e", 0.4195, 0.25, 0.7017], ["Se", "2e", 0.0876, 0.25, 0.8323], ["Se", "2e", 0.397, 0.25, 0.1587], ["Se", "2e", 0.7772, 0.25, 0.5095]], "relaxed_in": "r²SCAN+rVV10", "starting_structure": "a calculated one from the Alexandria database"}, "values": {"electronic_permittivity": 8.94, "refractive_index": 2.99, "principal_refractive_indices": [2.522, 3.2, 3.2], "birefringence": 0.678, "reflectance_below_the_gap": 0.249, "electronic_polarisability_Å3_per_formula_unit": 22.8, "electronic_permittivity_tensor": [[10.2, 0, 0.36], [0, 10.2, 0], [0.36, 0, 6.39]], "born_charges_e": [{"site": "Sc", "mean": 3.32, "tensor": [[4.02, 0, 0.19], [0, 4.07, 0], [0.09, 0, 1.88]]}, {"site": "Sb", "mean": 3.75, "tensor": [[4.62, 0, -0.09], [0, 4.88, 0], [0.05, 0, 1.76]]}, {"site": "Se1", "mean": -2.15, "tensor": [[-3.27, 0, -0.18], [0, -2.18, 0], [0.04, 0, -1.01]]}, {"site": "Se2", "mean": -2.12, "tensor": [[-2.29, 0, 0.04], [0, -3.46, 0], [-0.12, 0, -0.59]]}, {"site": "Se3", "mean": -2.81, "tensor": [[-3.07, 0, 0.03], [0, -3.31, 0], [-0.06, 0, -2.05]]}]}, "ground_state": {"method": "r²SCAN+rVV10", "program": "dft", "energy_above_hull_meV_per_atom": 27, "magnetic_order": "none"}, "notes_on_the_results": {"notes": ["The field's k-mesh was a little too coarse. So HSE06's response is corrected by two thirds of the change that r²SCAN shows from that mesh to a converged one, since HSE06's electronic permittivity changed by about that share in our tests. Uncorrected, the mean electronic permittivity is 8.74.", "Light that passes straight through the layers has indices of 3.191 and 3.200, which differ by 0.008.", "Where the gap without exact exchange is narrow or closed, as it is here, HSE06's electronic permittivity can be far off."]}, "run_times": {"this_property": ["HSE06 single point (10 atoms, 36 k-points): 27 s on 16 vCPUs (AMD EPYC).", "HSE06 DFPT permittivity and Born charges with their ground state (10 atoms, 36 k-points): 21 min on 32 vCPUs (AMD EPYC).", "r²SCAN DFPT permittivity and Born charges with their ground state (10 atoms, 36 k-points): 1.9 min on 16 vCPUs (AMD EPYC).", "r²SCAN DFPT permittivity and Born charges with their ground state (10 atoms, 96 k-points, further k-points of its own for the field's response): 43 s on 16 vCPUs (AMD EPYC).", "Together these used 12 vCPU-hours."]}}